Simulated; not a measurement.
{"formula": "KPb2SbCl8", "space_group": "P2/m", "property": "band gap", "method": {"name": "HSE06, without phonons or spin–orbit coupling, but for the values that name the coupling", "program": "dft", "known_error": "In our tests on ten halides of Tl or Pb, HSE06 without spin–orbit coupling missed the measured gap by 0.3 eV on average, either way."}, "notes": ["The change that spin–orbit coupling makes to the gap is from HSE06 made self-consistent with it.", "If this is a halide perovskite, its gap with the coupling is far too narrow: in our tests by 0.5 eV with germanium, and in static cubic cells by 1.1 to 2.1 with tin and 1.5 with lead.", "Coordinates of k are in the reciprocal axes of the conventional cell."], "structure": {"cell": {"a": 6.482, "b": 8.695, "c": 6.632, "beta": 90.48}, "sites": [["K", "1a", 0, 0, 0], ["Pb", "2l", 0.5, 0.2493, 0.5], ["Sb", "1b", 0, 0.5, 0], ["Cl", "2m", 0.2599, 0, 0.6251], ["Cl", "2n", 0.2268, 0.5, 0.6649], ["Cl", "4o", 0.2464, 0.2809, 0.1418]], "relaxed_in": "r²SCAN+rVV10", "starting_structure": "a calculated one from the Alexandria database"}, "values": {"band_gap_eV": 3.1, "gap_type": "indirect", "valence_top_at": "zone-boundary point k = (0, 0.5, 0)", "conduction_bottom_at": "zone-boundary point k = (0, 0, 0.5)", "least_direct_gap_eV": 3.51, "least_direct_gap_at": "Γ", "band_gap_with_spin_orbit_eV": 2.61, "least_direct_gap_with_spin_orbit_eV": 3.02}, "ground_state": {"method": "r²SCAN+rVV10", "program": "dft", "energy_above_hull_meV_per_atom": 76, "band_gap_eV": 2.67, "band_gap_with_spin_orbit_eV": 2.17, "magnetic_order": "none"}, "run_times": {"this_property": ["HSE06 single point with band energies, 2 runs (12 atoms): 6 s (12 k-points, bands at 2 k-points) and 11 s (36 k-points, bands at 5 k-points) on 16 vCPUs (AMD EPYC).", "HSE06+SOC single point with band energies (12 atoms, 12 k-points, bands at 2 k-points): 69 s on 16 vCPUs (Intel Xeon).", "Together these used 23 vCPU-minutes."]}}